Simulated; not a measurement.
{"formula": "InAs", "space_group": "F-43m", "property": "point defect", "of": {"defect": "interstitial In"}, "method": {"name": "r²SCAN+rVV10 supercell at one k-point, searched from several starting structures in PBEsol, corrected for its size, and set against HSE06's band edges, with the energies of the states that are stable or nearly so from a larger supercell of 128 atoms", "program": "VASP 6.6.1, with our DFT code for the band edges and the permittivity, and pydefect 0.10.1 for the correction", "known_error": "This sort of defect wasn't checked systematically, but donors' levels deeper than 0.1 eV were 0.4 eV from measured ones on average, and anion vacancies' 0.6 eV; formation energies were 0.5 eV off for Schottky and Frenkel pairs, nearly all in halides, and a like calculation of neutral oxygen vacancies was 0.8 eV off; those tests had no larger supercell."}, "caution": "Some of these results are doubtful; see the notes after them.", "structure": {"cell": {"a": 6.082}, "sites": [["In", "4a", 0, 0, 0], ["As", "4c", 0.25, 0.25, 0.25]], "relaxed_in": "r²SCAN+rVV10", "starting_structure": "a measured one from the Crystallography Open Database"}, "values": {"host_band_gap_eV": 0.43, "stable_charges": [2, 1], "further_charges_may_be_stable": true, "transition_levels": [{"charges": "+2/+1", "above_valence_band_eV": null, "below_conduction_band_eV": null}], "formation_energy_with_fermi_level_at_valence_band_top_eV": {"+3": 1.99, "+2": 1.43, "+1": null}, "formation_energy_with_fermi_level_in_mid_gap_eV": 1.85, "growth_for_these_energies": {"favours_the_defect": "most", "chemical_potentials_from_elements_at_0_K_eV": {"In": 0.0}, "in_equilibrium_with": ["elemental In"]}, "opposite_growth": {"chemical_potentials_from_elements_at_0_K_eV": {"In": -0.72}, "in_equilibrium_with": ["elemental As"], "adds_to_formation_energy_eV": 0.72}, "unpaired_electrons": {"+2": 1}}, "ground_state": {"method": "r²SCAN+rVV10", "program": "our DFT code", "energy_above_hull_meV_per_atom": 0, "magnetic_order": "none"}, "notes_on_the_results": {"notes": ["Charges from +3 to +1 were calculated, in a supercell of 54 atoms whose images lie 12.9 Å apart. There, at one mean-value k-point, away from Γ, VASP relaxed eight defect structures with PBEsol, and then, with r²SCAN+rVV10, the best at each charge that the defect held. A relaxation stops, often at its first step in the second functional, once it is predicted to gain under 4 meV more in the first or 8 meV in the second, and that gain is counted. One that runs out of steps may have up to 50 meV left. The size correction (after Kumagai and Oba) uses a static permittivity of 14.9, from our DFT code's perturbation theory with r²SCAN. That functional gives this crystal a direct gap of only 0.15 eV, so the permittivity is a rough one, from a coarse k-mesh that avoids the points of high symmetry.", "Aligned by the mean electrostatic potential, HSE06's valence-band top lies 0.14 eV below r²SCAN+rVV10's, and its conduction-band bottom 0.16 eV above r²SCAN+rVV10's, whose gap is 0.13 eV with the supercell's settings. Unless it is said below, a deep level stays put while those edges move, so its depth changes by that edge's shift.", "With r²SCAN+rVV10, VASP also relaxed the states that are stable or nearly so in a larger supercell, of 128 atoms whose images lie 17.2 Å apart, and corrected them likewise. That changed their energies by 0.00 eV at +2 and 0.00 eV at +1. The results include those changes, while the structures and any other state's energy are the first cell's. Counting from the valence-band top, the first cell alone gave (+2/+1) not settled; (+1/0) not settled.", "The level (+2/+1) isn't given: a further electron may well be held like the one before it, but this method can't show how deeply. It isn't known whether the defect can turn negative.", "At a charge of +2, with one unpaired electron, it has 4 As at 2.70 to 2.74 Å and 6 In at 3.15 to 3.20 Å.", "At a charge of +3 it or the atoms near it can rearrange, but the best such structure that was found misses being stable by 0.57 eV where it comes nearest: it has 4 In at 2.92 to 2.95 Å and 6 As at 2.96 to 3.07 Å.", "These further numbers aren't settled. By r²SCAN+rVV10's own states, at +3, +2 and +1, (+2/+1) lies 0.02 eV inside the conduction band.", "Whether a charge more negative than +1 is stable isn't known, since that turns on an energy that this method can't give.", "These numbers aren't settled, and are only for information. With the Fermi level at the valence-band top, the formation energy came out at 1.84 eV or less at a charge of +1 and 2.26 eV or less at 0. A bound isn't a run's energy, but that of the next charge with a weakly bound carrier added.", "The size correction reaches 1.5 eV in the first supercell, so the energy at a charge of +3 is less sure. Each charge's spin was chosen in PBEsol, at a k-point that splits degenerate levels, so a higher one may be the true one. Only the nearest neighbours are listed, so longer bonds may be left out.", "The remaining notes are on the crystal's structure and ground state.", "In r²SCAN+rVV10, a gap as narrow as this crystal's is often half the real one, or less."]}, "run_times": {"this_property": ["Our DFT code, r²SCAN single point, 2 runs (2 atoms): 2 s (6×6×6 k-mesh) and 6 s (9×9×9 k-mesh) on 4 vCPUs (AMD EPYC 9R45).", "Our DFT code, r²SCAN single point with band energies, 4 runs (2 atoms, 7×7×7 k-mesh): from 3 s (bands at 2 k-points) to 5 s (bands at 4 k-points) on 4 vCPUs, summing to 16 s.", "Our DFT code, HSE06 single point with band energies, 2 runs (2 atoms, 7×7×7 k-mesh): 5 s (bands at 1 k-point) and 17 s (bands at 2 k-points) on 16 vCPUs (AMD EPYC).", "Our DFT code, r²SCAN DFPT permittivity and Born charges with their ground state (2 atoms, 5×5×5 k-mesh): 16 s on 4 vCPUs (Intel Xeon Platinum 8488C).", "Our DFT code, r²SCAN DFPT Γ-point phonons with their ground state (2 atoms, 5×5×5 k-mesh): 31 s on 4 vCPUs (Intel Xeon Platinum 8259CL).", "pydefect, finite-size charge corrections, 13 runs: 2 to 6 s each on 4 vCPUs, summing to 32 s.", "Its runs, timed or not, include those on the perfect crystal, and any on an element, but not those behind its hull of competing phases."]}}